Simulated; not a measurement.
{"step": "CH3CH2I* → CH3CHI* + H*", "covered_by": "(Cp)*, 4 in the cell, or 2.3 a nm²", "abbreviations": {"Cp": "cyclopentadienyl, C5H5"}, "face": "Mo(110)", "about": "Part of a network of reactions for the thermal atomic layer deposition of Mo on itself. The slab was cut from the crystal at rev-vdW-DF2's lattice (a = 3.149 Å), and is 6.7 Å thick, with its lowest 50% of atoms held. In rev-vdW-DF2's tests of this slab with Cl, CO and an adatom, a finer k-mesh than the energies' moved an energy of adsorption by up to 0.03 eV (1.5%), a wider cell (where the site was the same) by 0.02 eV (0.8%), and more held layers by 0.02 eV (0.9%), where the percentages are of those energies' mean size. ", "method": "Plane-wave PAW DFT in our DFT code. rev-vdW-DF2 made the structures and vibrations, from starts that learned potentials proposed, and r²SCAN+rVV10, optB88-vdW and RPBE are single points on those structures. optB88-vdW is close kin to rev-vdW-DF2, so their agreement shows little. RPBE has no dispersion, so it binds large fragments too weakly, to the slab and to each other. A star marks what is adsorbed. Energies are electronic, with no zero-point energy unless they say so. PET-MAD ran with D3 dispersion. The slab is Mo100, with its lowest 50 atoms held, in a cell of 1.75 nm² by 25 Å, with a dipole correction. Its k-mesh is 2×2 shifted for structures and 3×3 for energies, which are extrapolated from a Gaussian smearing of 0.2 eV. Each energy had a search for lower electronic states. rev-vdW-DF2's also tested for a magnet, and the other methods have spin only where it found one. In a bond or a structure the slab's atoms are marked (s) and the layer's (l), and z is from the slab's highest atom under the layer alone. Atoms count as bonded within 1.22 times the sum of their covalent radii plus 0.1 Å, and hollows of different stacking aren't told apart. Wavenumbers are with the slab held still, so by the reduced mass the stretch of a bond to one of its atoms is too low, by up to about half where that atom is much the lighter. The layer is held still too, so the stretch of a heavy atom's bond to one of its light atoms can be several times too low. The layer's copies are spectators, and whatever the equation names is added to them. Every structure has that same count, which stay whole on the slab but are arranged anew, and its energy is taken against the layer alone, as its own search arranged it, which needn't be the lowest way. What is added can squeeze the spectators into the rest of a small cell, which can cost more than on a wide face at this coverage. Only a metal atom that is added, bare or in a complex, may bond to spectators, and not if one of its ligands is their like. Any other bond to one counts as another species, and so as another step. Whether such a layer would form, or last at a process's temperature, isn't tested here. Each reactant and product is at its lowest found, in a cell of its own with the whole layer.", "the_layer_alone_in_rev-vdW-DF2": {"copies_by_their_bonds": {"C to 1 Mo; C to 2 Mo (×4)": 4}}, "search": "The learned potential PET-MAD began 36 scans and 80 guesses with the bonds half made, and refined the lowest. DFT tried 2 of its lowest paths, and a lower one may exist. Moves between sites, of the spectators too, are taken to be faster than the step.", "known_errors": ["Against 15 barriers of small molecules on Ru, Rh, Ir and NiAl, derived from measurements (three are those of functionals that match molecular beams, one of them RPBE), the mean absolute error was 0.41 eV (46% of the mean size) in rev-vdW-DF2, 0.50 (55%) in r²SCAN+rVV10, 0.35 (39%) in optB88-vdW and 0.16 (18%) in RPBE. On average rev-vdW-DF2 put the 7 from the gas 0.56 eV (77%) too low, the 5 splittings on the surface 0.29 eV (31%) too low and the 3 recombinations 0.28 eV (22%) too high. In rev-vdW-DF2, 29 differences between them of over 0.2 eV (0.87 on average) were 58% off, and 86% had the right sign. So rev-vdW-DF2 missed our pass mark (0.2 eV and 25%, with differences under 50% off and 85% right in sign). RPBE met it. Trends between faces are barely tested. No measured case had a halogen, a precursor or a large ligand, or was on Mo or a silicide.", "That check is of clean faces. Among spectators only two values were checked, water's binding among O on Ru and CO's barrier to burning among O on Rh (with 0.44 of a layer, against the measured 0.5), and the mean absolute error was 0.18 eV (20% of the mean size) in rev-vdW-DF2, 0.33 (37%) in r²SCAN+rVV10, 0.18 (21%) in optB88-vdW and 0.27 (30%) in RPBE. These are too few for a pass.", "A lower arrangement may exist. A fragment that is no step's reactant has seldom had such a start.", "Of 161 random states and tops on covered faces, a search twice as long from another seed found one lower by over 0.1 eV for 29 (18%), by 1.12 eV at most, and only a higher one for 25. It found one for 1 of the 2 that had none.", "In 14 random cases with no spin in the narrower cells, VASP's r²SCAN+rVV10 gave the saddles' heights over their two ends within 0.008 eV of this program's on average (1.0% of their mean size), and 0.04 eV at worst."], "outcome": "On the lowest proposed path DFT couldn't converge this step's saddle, so the barrier is only an estimate, which may be too high or too low. The top is no stationary point: DFT relaxed it with its reacting coordinates held where PET-MAD's path was highest, and with springs on any other bond within the adsorbate that was about to part. ", "in_rev-vdW-DF2": {"apart": {"CH3CH2I*": "I to 3 Mo", "H*": "H to 3 Mo"}, "at_the_top": {"bonds_to_the_slab_Å": {"C5–Mo(s)": [2.18], "H6–Mo(s)": [1.85], "I8–Mo(s)": [2.79, 2.85, 3.31]}, "own_bonds_Å": {"C1–H2": 1.1, "C1–H3": 1.1, "C1–H4": 1.1, "C1–C5": 1.54, "C5–H7": 1.13, "C5–I8": 2.54}, "bader_charge_e": -0.87, "bader_charges_e": {"C1": 0.02, "H2": -0.01, "H3": 0.0, "H4": 0.01, "C5": -0.36, "H6": -0.17, "H7": -0.05, "I8": -0.32}, "work_function_eV": {"the_layer_alone": 3.47, "with_it": 3.5}, "wavenumbers_cm-1": "628i 43 61 105 112 171 194 242 335 443 638 864 939 981 1027 1241 1343 1425 1432 1553 2553 2910 2978 3015", "to_the_nearest_spectators_Å": ["H4–H(l) 2.07", "H2–H(l) 2.32", "I8–H(l) 3.06"]}}, "notes": ["CH3CHI* has no energy on this layer, as no state was found in which both stay whole, with no bond between them that would count as another species.", "Some of the clean face's values are from a cell of another width.", "The clean face's top is no saddle.", "Past the top further bonds part, to give CH3CH* + H* + I*, so the path doesn't end at the equation's products."], "doubts": ["The barrier to getting through the layer from the gas has no estimate here, and may be what limits this step."], "run_times": ["a search for a fragment's layers with the learned potential PET-MAD (190 atoms): 2,971 s on 16 vCPUs (AMD EPYC).", "anneals by molecular dynamics, and relaxations with a learned potential, and not DFT (140 atoms): 164 s on one shared H100.", "relaxations with a learned potential, and not DFT (140 atoms): 1 s on one shared H100.", "rev-vdW-DF2 relaxation of a slab in our DFT code, 4 runs (140 atoms): 162 to 389 s each on 16 vCPUs (AMD EPYC).", "rev-vdW-DF2 single point on a slab in our DFT code, with a search for lower electronic states, 3 runs (140 to 148 atoms): 88 to 1,546 s each on 16 vCPUs (AMD EPYC, Intel Xeon).", "a search for a fragment's poses with the learned potential PET-MAD (108 atoms): 541 s on 16 vCPUs (AMD EPYC).", "a search for a step's saddles with the learned potential PET-MAD, 2 runs (108 to 148 atoms): 2,550 to 4,599 s each on 16 vCPUs (AMD EPYC, Intel Xeon).", "a search for a fragment's poses among spectators with the learned potential PET-MAD (148 atoms): 387 s on 16 vCPUs (AMD EPYC).", "rev-vdW-DF2 search for a saddle and its ends in our DFT code, with the learned potential PET-MAD choosing the steps (148 atoms): 10,209 s on 16 vCPUs (AMD EPYC).", "r²SCAN+rVV10 single point on a slab in our DFT code, with a search for lower electronic states, 2 runs (140 to 148 atoms): 330 to 688 s each on 16 vCPUs (AMD EPYC, Intel Xeon).", "optB88-vdW single point on a slab in our DFT code, with a search for lower electronic states, 2 runs (140 to 148 atoms): 108 to 300 s each on 16 vCPUs (AMD EPYC, Intel Xeon).", "RPBE single point on a slab in our DFT code, with a search for lower electronic states, 2 runs (140 to 148 atoms): 78 to 182 s each on 16 vCPUs (AMD EPYC, Intel Xeon).", "rev-vdW-DF2 force constants of an adsorbate by finite differences in our DFT code, 2 runs (148 atoms): 979 to 1,757 s each on 16 vCPUs (AMD EPYC, Intel Xeon)."]}